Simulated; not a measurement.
{"formula": "Tl2Sc2PaSe6", "space_group": "C2/m", "property": "band gap", "method": {"name": "HSE06, without phonons or spin–orbit coupling", "program": "dft", "known_error": "We have no test on such magnets, and in our tests on four magnetic dioxides of actinides HSE06 missed the measured gap by 0.3 eV on average."}, "notes": ["Whether the gap is direct is judged in the zone of the magnetic cell, which is twice as large as the crystal's primitive cell and folds its bands.", "Spin–orbit coupling, which is left out, splits a partly filled f shell, and may change this gap markedly.", "The remaining notes are on the crystal's structure and ground state.", "Few compounds of Pa have been made, so a missing competing phase is likelier than usual.", "A partly filled 5f shell has several states in r²SCAN, and a calculation can end in one that is up to 0.1 eV per atom above the lowest, with another gap and another ranking of the magnetic orders.", "r²SCAN puts the filled 5f levels of protactinium too high and the empty ones too low, so the real gap may be much wider than r²SCAN's.", "r²SCAN+rVV10 can choose the wrong magnetic order, or give one to a crystal that really has none."], "caution": "The crystal's structure or ground state is in some doubt; see the notes after the results.", "structure": {"cell": {"a": 6.892, "b": 12.003, "c": 8.04, "beta": 106.33}, "sites": [["Tl", "4g", 0, 0.1628, 0], ["Sc", "4h", 0, 0.3326, 0.5], ["Pa", "2c", 0, 0, 0.5], ["Se", "4i", 0.2832, 0, 0.3005], ["Se", "8j", 0.2378, 0.173, 0.6993]], "relaxed_in": "r²SCAN+rVV10", "starting_structure": "a calculated one from the Alexandria database"}, "values": {"band_gap_eV": 1.95, "gap_type": "direct", "least_direct_gap_eV": 1.95, "band_gap_with_spin_orbit_eV": null}, "ground_state": {"method": "r²SCAN+rVV10", "program": "dft", "energy_above_hull_meV_per_atom": 24, "band_gap_eV": 0.52, "band_gap_with_spin_orbit_eV": 0.38, "magnetic_order": "antiferromagnetic"}, "notes_on_the_results": {"notes": ["HSE06 with spin–orbit coupling isn't set up here for magnets. The change that the coupling makes in r²SCAN+rVV10 would leave a gap of 1.80 eV, but what it does to this partly filled shell there needn't hold in HSE06.", "The remaining notes are on the crystal's structure and ground state.", "The ground state's moments on protactinium are the spins alone, without the orbital moments that spin–orbit coupling brings. The real moments on protactinium, and their order, may be quite different, or they may vanish.", "The ground state's band edges weren't searched for again with spin–orbit coupling, so its gap with that may be too wide."]}, "run_times": {"this_property": ["HSE06 single point with band energies, 2 runs (22 atoms, 18 k-points, bands at 8 k-points, spin-polarised): 21 min each on 32 vCPUs (Intel Xeon).", "PBEsol+U single point, 2 runs (22 atoms, 6 k-points, spin-polarised): 28 s to 7.3 min each on 4 vCPUs (Intel Xeon).", "PBEsol+U search for the lowest filling of the orbitals (22 atoms, 6 k-points, spin-polarised, light settings): 1.7 min on 4 vCPUs (Intel Xeon).", "Together these used 23 vCPU-hours."]}}